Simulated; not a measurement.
{"formula": "Sr2AgPtO6", "space_group": "P2_1/c", "property": "electric field gradients and quadrupole couplings", "method": {"name": "r²SCAN", "program": "dft", "known_error": "In our tests on 74 crystals, none a known magnet or with a U, 83 quadrupole couplings lay typically 10% from the measured ones, but small ones can be far off, and in four salts with nearly degenerate d orbitals Fe's Mössbauer splittings were mostly 1.6 to 3 times too large."}, "notes": ["The gradients are for atoms at rest. Vzz is the tensor's principal value of largest size. A coupling is the size of eQVzz/h, for the isotope's tabulated quadrupole moment Q (Stone, IAEA, INDC(NDS)-0833, 2021). A site's number counts its element's sites in the structure's order.", "Spin–orbit coupling is left out, which can move the gradients at and beside Pt. In our tests it moved some heavy elements' by next to nothing, and Bi's in Bi₂Se₃ by over half.", "The gradients are those of the magnetic state, whose order, uneven filling of the orbitals or slight distortion can give a site a gradient or an asymmetry that the structure's symmetry forbids. Where it makes a site's atoms differ, the largest is given. An NQR line leaves out the hyperfine field of that order, which would split it.", "The remaining notes are on the crystal's structure and ground state.", "Without a U, r²SCAN can turn an insulating oxide or halide with moments into a metal.", "The magnetic orders were compared without spin–orbit coupling, which is strong on Pt, and can change which is lowest.", "r²SCAN can give a metal moments that are too large, or that the real one lacks, and can choose the wrong order."], "caution": "Some of these results are doubtful; see the notes after them.", "values": {"sites": {"Ag": {"Vzz_1e21_V_per_m2": -1.36, "asymmetry": 0.48}, "Sr": {"Vzz_1e21_V_per_m2": -4.15, "asymmetry": 0.34, "isotope": "87Sr", "quadrupole_coupling_size_MHz": 30.6, "highest_NQR_line_MHz": 5.05}, "Pt": {"Vzz_1e21_V_per_m2": null}, "O1": {"Vzz_1e21_V_per_m2": 12.5, "asymmetry": 0.15, "Vzz_axis": "towards a neighbouring Pt", "isotope": "17O", "quadrupole_coupling_size_MHz": 7.76, "highest_NQR_line_MHz": 2.32}, "O2": {"Vzz_1e21_V_per_m2": 13.2, "asymmetry": 0.28, "Vzz_axis": "towards a neighbouring Pt", "isotope": "17O", "quadrupole_coupling_size_MHz": 8.18, "highest_NQR_line_MHz": 2.42}, "O3": {"Vzz_1e21_V_per_m2": 12.8, "asymmetry": 0.25, "Vzz_axis": "towards a neighbouring Pt", "isotope": "17O", "quadrupole_coupling_size_MHz": 7.94, "highest_NQR_line_MHz": 2.35}}}, "structure": {"cell": {"a": 5.681, "b": 5.89, "c": 9.822, "beta": 125.38}, "sites": [["Ag", "2a", 0, 0, 0], ["Sr", "4e", 0.2376, 0.0562, 0.7508], ["Pt", "2d", 0.5, 0, 0.5], ["O", "4e", 0.1758, 0.1866, 0.4562], ["O", "4e", 0.2689, 0.7206, 0.4512], ["O", "4e", 0.3544, 0.0289, 0.2644]], "relaxed_in": "r²SCAN", "starting_structure": "a calculated one from the Alexandria database"}, "ground_state": {"method": "r²SCAN", "program": "dft", "energy_above_hull_meV_per_atom": 80, "magnetic_order": "ferromagnetic"}, "notes_on_the_results": {"notes": ["In 10²¹ V/m², Vzz comes out as −8.1 (asymmetry 0.97) at Pt. That isn't given as a value, since it's what is left of large parts that cancel, on which our codes have disagreed.", "By Löwdin's projections, O1's p orbital along the axis of Vzz holds 1.45 electrons, and the two across it 1.72 each on average; O2's p orbital along the axis of Vzz holds 1.44 electrons, and the two across it 1.73 each on average; O3's p orbital along the axis of Vzz holds 1.45 electrons, and the two across it 1.72 each on average. These counts move charge from anions to cations, so they compare only between sites with like neighbours, and to about 0.03 electron. In our tests such counts followed large changes of a gradient, but not always those of about 10%.", "At Ag and Sr, a coarser mesh of k-points may change the gradient by up to a quarter, or by 0.04 × 10²¹ V/m² where it is small.", "Where the asymmetry is near 1, Vzz's sign and axis say little."]}, "run_times": {"this_property": ["r²SCAN single point with electric field gradients, 2 runs (20 atoms, spin-polarised): 68 s (350 k-points) and 1.7 min (672 k-points) on 16 vCPUs (AMD EPYC).", "r²SCAN single point (20 atoms, 350 k-points, spin-polarised): 77 s on 16 vCPUs (AMD EPYC).", "Together these used 66 vCPU-minutes."]}}